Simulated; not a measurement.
{"formula": "PbTe", "space_group": "Fm-3m", "property": "the band gap in LAK, TASK, mTASK or HLE17, semilocal stand-ins for a hybrid", "method": {"name": "a meta-GGA made for gaps, starting from the crystal as relaxed in r²SCAN+rVV10", "program": "VASP 6.6.1", "settings": {"functional": "LAK"}, "run_in": "LAK", "in_general": "Each meta-GGA is self-consistent on the ground state's structure and magnetic order, without spin–orbit coupling. In our tests against measured gaps, mean errors for s–p semiconductors and wide-gap insulators were: TASK +0.1 and −0.5 eV, mTASK +0.4 and +0.5, LAK −0.2 and −2.4, HLE17 −0.3 and −1.7, and r²SCAN −0.6 and −2.5. All were low for oxides with empty d shells, and TASK averaged −0.7 in oxides and fluorides. VASP gives the levels, and our own scripts find the band edges. Any check in GPAW calls Libxc through a wrapper of our own for LAK and HLE17, and makes some of its PAW files afresh."}, "structure": {"cell": {"a": 6.492}, "sites": [["Pb", "4a", 0, 0, 0], ["Te", "4b", 0.5, 0.5, 0.5]], "relaxed_in": "r²SCAN+rVV10", "starting_structure": "a measured one from the Crystallography Open Database"}, "values": {"band_gap_in_LAK_in_eV": 1.23, "excess_of_the_least_direct_gap_over_the_band_gap_in_LAK_in_eV": 0}, "notes_on_the_results": {"notes": ["Band gap in LAK, by VASP, on the structure that r²SCAN+rVV10 gave: 1.23 eV, direct, at L.", "Band gap in r²SCAN+rVV10 itself, by our DFT code in the ground state: 1.02 eV, direct, at L."]}, "run_times": {"this_calculation": ["VASP, LAK ground state and band-edge search (2 atoms, 5×5×5 k-mesh): 42 s on 16 vCPUs (AMD EPYC)."]}}